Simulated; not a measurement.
{"formula": "K2RuCl6", "space_group": "C2/m", "property": "orbital make-up of the electronic states", "method": {"name": "r²SCAN+rVV10, with Löwdin's projections of the states", "program": "our DFT code", "known_error": "In our tests on 61 crystals, our DFT code and VASP agreed within 0.05 eV on a centre and 1 point on a share nine times in ten, but another choice of orbitals often changes a share by 10 to 60% of itself, and typically moves a centre by 0.1 eV, or by 0.3 for an early metal's d and 0.7 for a metal's p."}, "notes": ["Our DFT code projects the states on free atoms' orbitals, made orthogonal by Löwdin's method, and our own script averages over energy, so counts and shares are approximate.", "A shell's centre is the mean energy of the middle 80% of its filled states, over all its element's atoms, and its marks are the means around their 10% and 90% points. Its count includes its share of the bonds, so a formally empty shell has one too.", "Energies are from the valence-band top, and states are counted down to −12 eV, or −17 for K 3p and Cl 3p. A shell may have gaps between its marks, so its centre is a mean and needn't be a level. Weight in a distant band can pull a mark far out, and the centre too.", "The shares of the highest filled and the lowest empty state are means over any states that are degenerate with them. Those within 0.3 eV can differ, since a flatter band nearby can outweigh that state.", "The rest of the states lies in shells that aren't named, such as most elements' outer s, or in no orbital, as between the atoms. Most metals' empty p shells aren't projected on, so their neighbours' counts and shares take in part of that weight.", "The remaining notes are on the crystal's structure and ground state.", "Without a U, the gap in r²SCAN+rVV10 of a compound with moments on an open d shell can be several times too narrow.", "r²SCAN+rVV10 can choose the wrong magnetic order, or give one to a crystal that really has none."], "caution": "The crystal's structure or ground state is in some doubt; see the notes after the results.", "values": {"filled_shells": {"K 3p": {"electrons_per_atom": 6.0, "centre_eV": -12.59, "lower_mark_eV": -12.6, "upper_mark_eV": -12.5}, "Ru 4d": {"electrons_per_atom": 6.3, "centre_eV": -3.49, "lower_mark_eV": -5.2, "upper_mark_eV": -0.4}, "Cl 3p": {"electrons_per_atom": 5.4, "centre_eV": -2.78, "lower_mark_eV": -4.8, "upper_mark_eV": -1.4}}, "shares_within_0.3_eV_of_the_valence_band_top_percent": {"Ru 4d": 64, "Cl 3p": 34, "the rest": 2}, "shares_within_0.3_eV_of_the_conduction_band_bottom_percent": {"Ru 4d": 69, "Cl 3p": 28, "the rest": 2}, "shares_of_the_highest_filled_state_percent": {"Ru 4d": 62, "Cl 3p": 37, "the rest": 1}, "shares_of_the_lowest_empty_state_percent": {"Ru 4d": 72, "Cl 3p": 25, "the rest": 3}}, "structure": {"cell": {"a": 11.552, "b": 6.974, "c": 11.492, "beta": 104.25}, "sites": [["K", "4i", 0.1192, 0, 0.3707], ["K", "4i", 0.3785, 0, 0.1277], ["Ru", "4i", 0.2512, 0, 0.7492], ["Cl", "4i", 0.1099, 0, 0.8598], ["Cl", "4i", 0.3929, 0, 0.6398], ["Cl", "8j", 0.1411, 0.2623, 0.1239], ["Cl", "8j", 0.1429, 0.2375, 0.623]], "relaxed_in": "r²SCAN+rVV10", "starting_structure": "a calculated one from the Materials Project"}, "ground_state": {"method": "r²SCAN+rVV10", "program": "our DFT code", "energy_above_hull_meV_per_atom": 0, "magnetic_order": "antiferromagnetic"}, "notes_on_the_results": {"notes": ["The highest energy at which K 3p holds most of the states is −12.53 eV, and the next band begins 6.90 eV above that.", "The remaining notes are on the crystal's structure and ground state.", "The crystal's relaxation began in space group Fm-3m with 9 atoms in the primitive cell, and didn't keep that symmetry.", "The ground state leaves out spin–orbit coupling, which is strong on Ru, and can change or remove the moments, and with them the order and any gap."]}, "run_times": {"this_property": ["Our DFT code, r²SCAN+rVV10 single point with density of states (36 atoms, 75 k-points, 405-point k-mesh for the density of states, spin-polarised): 22 min on 16 vCPUs (AMD EPYC)."]}}